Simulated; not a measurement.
{"formula": "EuHg", "space_group": "Pm-3m", "property": "plasma frequency and Fermi velocity", "method": {"name": "r²SCAN", "program": "The DFT code and BoltzTraP2 26.3.1", "known_error": "In our tests on 28 metals, its plasma frequencies missed the measured ones by 13% in the median and were mostly too high, most of all in the magnets Fe and FeSn, at 1.7 and 2.6 times the measured."}, "notes": ["BoltzTraP2 interpolated the bands from 180 irreducible k-points. The sums over the Fermi surface are at 300 K, without spin–orbit coupling, averaged over magnetic domains. The plasma frequency is Drude's, unscreened. All electrons are taken to have one mean free path λ, which isn't calculated. Correlations that make electrons heavier are left out.", "These are the figures of the magnetic order that is given, and can change much with that order.", "The remaining notes are on the crystal's structure and ground state.", "r²SCAN puts Eu's filled 4f levels too high, which narrows the gap of a compound of divalent Eu or closes it, and its volume can be 5% too small.", "r²SCAN can choose the wrong magnetic order in a metal."], "caution": "The crystal's structure or ground state is in some doubt; see the notes after the results.", "values": {"plasma_frequency_eV": 4.17, "rms_fermi_velocity_1e5_m_per_s": 5.33, "resistivity_times_mean_free_path_1e-16_ohm_m2": 16.1}, "structure": {"cell": {"a": 3.859}, "sites": [["Eu", "1a", 0, 0, 0], ["Hg", "1b", 0.5, 0.5, 0.5]], "relaxed_in": "r²SCAN", "starting_structure": "a measured one from the Crystallography Open Database"}, "ground_state": {"method": "r²SCAN", "program": "dft", "energy_above_hull_meV_per_atom": 0, "magnetic_order": "antiferromagnetic"}, "notes_on_the_results": {"notes": ["The remaining notes are on the crystal's structure and ground state.", "In its magnetic order, a distortion strains the crystal by up to 1.2%, which is averaged out in the structure that is given.", "Spin–orbit coupling takes the ground state's density of states at the Fermi level from 0.69 to 0.82 per eV per atom."]}, "run_times": {"this_property": ["r²SCAN single point with band energies, 3 runs (4 atoms, 1,782 k-points, spin-polarised): from 8 s (bands at 75 k-points) to 12 s (bands at 320 k-points) on 16 vCPUs (AMD EPYC), summing to 28 s.", "BoltzTraP2, band interpolation and Boltzmann transport, 2 runs (4 atoms, 20 bands): 20 s (75 irreducible k-points) and 26 s (180 irreducible k-points) on 4 vCPUs (AMD EPYC).", "Together these used 11 vCPU-minutes."]}}